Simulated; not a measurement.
{"step": "CCHCCC* → CCHCC* + C*", "face": "RuAl(110)", "about": "Part of a network of reactions for the thermal atomic layer deposition of RuAl on itself. The slab was cut from the crystal at rev-vdW-DF2's lattice (a = 2.993 Å), and is 6.3 Å thick, with its lowest 50% of atoms held and Al and Ru outermost. In rev-vdW-DF2 its surface energy is 42% above that of the lowest face that was tried, (100), at chemical potentials midway between those of the film's equilibria with its two neighbouring solids. In rev-vdW-DF2's tests of this slab with Cl, CO and an adatom, a finer k-mesh than the energies' moved an energy of adsorption by up to 0.007 eV (0.4%), a wider cell (where the site was the same) by 0.01 eV (0.6%), and more held layers by 0.05 eV (2.7%), where the percentages are of those energies' mean size. The clean slab has no moment in rev-vdW-DF2, but r²SCAN+rVV10 has a magnetic state that is 1 meV an atom lower, which isn't used.", "method": "Plane-wave PAW DFT in our DFT code. rev-vdW-DF2 made the structures and vibrations, from starts that learned potentials proposed, and r²SCAN+rVV10, optB88-vdW and RPBE are single points on those structures. optB88-vdW is close kin to rev-vdW-DF2, so their agreement shows little, and RPBE has no dispersion, so it binds large fragments too weakly. A star marks what is adsorbed. Each fragment is alone in its cell on a clean face, where a film that grows is crowded and rough. Energies are electronic, with no zero-point energy unless they say so. The slab is Al32Ru32, with its lowest 32 atoms held, in a cell of 1.01 nm² by 22.5 Å, with a dipole correction. Its k-mesh is 2×2 shifted for structures and 3×3 for energies, which are extrapolated from a Gaussian smearing of 0.2 eV. Each energy had a search for lower electronic states. rev-vdW-DF2's also tested for a magnet, and the other methods have spin only where it found one. Wavenumbers are with the slab held still, so by the reduced mass the stretch of a bond to one of its atoms is too low, by up to about half where that atom is much the lighter. Reactants and products are each at their lowest found, and apart, from runs that aren't among those timed here. Atoms count as bonded within 1.22 times the sum of their covalent radii plus 0.1 Å, and hollows of different stacking aren't told apart.", "search": "The learned potential PET-MAD began 18 scans and 40 guesses with the bonds half made, and refined the lowest, which it also tried at 24 other places. Another learned potential climbed from 32 copies of the lowest tops. DFT tried 2 of the lowest paths, and a lower one may exist. Moves between sites and conformers are taken to be faster than the step. One calculator jumped between all these structures, which is the likely cause of any warning on its trajectory's energy.", "known_errors": ["Against 15 barriers of small molecules on Ru, Rh, Ir and NiAl, derived from measurements (three are those of functionals that match molecular beams, one of them RPBE), the mean absolute error was 0.41 eV (46% of the mean size) in rev-vdW-DF2, 0.50 (55%) in r²SCAN+rVV10, 0.35 (39%) in optB88-vdW and 0.16 (18%) in RPBE. On average rev-vdW-DF2 put the 7 from the gas 0.56 eV (77%) too low, the 5 splittings on the surface 0.29 eV (31%) too low and the 3 recombinations 0.28 eV (22%) too high. In rev-vdW-DF2, 29 differences between them of over 0.2 eV (0.87 on average) were 58% off, and 86% had the right sign. So rev-vdW-DF2 missed our pass mark (0.2 eV and 25%, with differences under 50% off and 85% right in sign). RPBE met it. Trends between faces are barely tested. No measured case had a halogen, a precursor or a large ligand, or was on Mo or a silicide.", "A random 162 steps were searched again on PET-MAD alone, about three times as hard and from another seed. In rev-vdW-DF2 its top was over 0.1 eV lower (about 14% of a typical barrier) in 24, and that much higher in 11. Only 10 of the lower ones were converged saddles that lead to the products, and those were at most 0.5 eV lower.", "As a test of the program alone, VASP made r²SCAN+rVV10 single points on the same structures for 1099 steps of smaller fragments without spin. Its barriers differed from our DFT code's by a mean 0.004 eV (0.6% of their mean size), and by at most 0.03."], "outcome": "The top is a saddle that was converged on DFT's forces, with a negative curvature along its mode. DFT relaxations from its two sides gave the structures before and after it. Those could stop at 0.05 eV/Å, so either may be a shelf and no true minimum.", "top_above_the_reactants_eV": {"rev-vdW-DF2": 1.03, "r²SCAN+rVV10": 1.04, "optB88-vdW": 1.08, "RPBE": 1.06, "range": "0.05 eV, 5% of their mean size (0.05 eV without RPBE)"}, "reaction_energy_eV": {"rev-vdW-DF2": -0.47, "r²SCAN+rVV10": -0.58, "optB88-vdW": -0.43, "RPBE": -0.45, "range": "0.15 eV, 31% of their mean size (0.15 eV without RPBE)", "signs": "agree"}, "rates": {"about": "By transition-state theory, at kT/h over the highest in free energy of the top and the two sides, with no tunnelling, diffusion or count of equivalent paths. Where two fragments meet, a constant is per site, and is to be multiplied by both coverages. The adsorbate's atoms vibrate harmonically on a rigid slab, with imaginary modes and those under 50 cm⁻¹ raised to that, which understates the entropy of what is loosely bound.", "°C": [200, 300, 400], "forward": {"rev-vdW-DF2_zero_point_change_to_the_top_eV": -0.05, "rev-vdW-DF2_prefactor_over_the_top_at_300_°C_per_s": "6.4e+12", "log10_rate_constant_per_s": {"rev-vdW-DF2": [2.3, 4.2, 5.5], "r²SCAN+rVV10": [2.3, 4.1, 5.5], "optB88-vdW": [1.8, 3.7, 5.1], "RPBE": [2.1, 4.0, 5.3], "range": [0.5, 0.5, 0.4], "range_without_RPBE": [0.5, 0.5, 0.4]}}, "backward": {"rev-vdW-DF2_zero_point_change_to_the_top_eV": -0.03, "rev-vdW-DF2_prefactor_over_the_top_at_300_°C_per_s": "5.3e+12", "log10_rate_constant_per_s": {"rev-vdW-DF2": [-3.0, -0.2, 1.7], "r²SCAN+rVV10": [-4.3, -1.3, 0.8], "optB88-vdW": [-3.2, -0.4, 1.6], "RPBE": [-3.0, -0.2, 1.7], "range": [1.3, 1.1, 0.9], "range_without_RPBE": [1.3, 1.1, 0.9]}}}, "in_rev-vdW-DF2": {"apart": {"CCHCCC*": "C to 1 Al and 2 Ru; C to 1 Al and 1 Ru; C to 2 Al and 1 Ru; C to 1 Ru; C to 2 Ru", "C*": "C to 2 Al and 2 Ru", "CCHCC*": "C to 2 Al and 1 Ru (×2); C to 1 Ru; C to 1 Al and 2 Ru"}, "along_the_path": {"before": {"eV_against_the_top_on_the_structures_mesh": -0.98, "parting_C1–C2_Å": 1.38, "bonded": "C to 1 Al and 2 Ru (×2); C to 1 Al and 1 Ru; C to 2 Al and 1 Ru; C to 1 Ru"}, "top": {"eV_against_the_top_on_the_structures_mesh": 0.0, "parting_C1–C2_Å": 1.95, "bonded": "C to 1 Al and 2 Ru (×2); C to 2 Al and 1 Ru; C to 1 Al and 1 Ru; C to 1 Ru"}, "after": {"eV_against_the_top_on_the_structures_mesh": -0.64, "parting_C1–C2_Å": 2.75, "bonded": "C to 1 Al and 2 Ru (×2); C to 2 Al and 1 Ru; C to 1 Ru (×2)"}}, "at_the_top": {"bonds_to_the_slab_Å": {"C1–Ru(s)": [1.83, 1.97], "C1–Al(s)": [2.42], "C2–Ru(s)": [1.98], "C2–Al(s)": [2.23, 2.35], "C3–Ru(s)": [2.24], "C3–Al(s)": [2.35], "C4–Ru(s)": [2.21], "C6–Ru(s)": [1.9, 2.08], "C6–Al(s)": [2.26]}, "own_bonds_Å": {"C2–C3": 1.31, "C3–C4": 1.42, "C4–H5": 1.09, "C4–C6": 1.43}, "bader_charge_e": -2.15, "bader_charges_e": {"C1": -0.62, "C2": -0.48, "C3": -0.45, "C4": 0.0, "H5": 0.09, "C6": -0.7}, "work_function_eV": {"clean": 4.91, "with_it": 4.75}, "d_band_centre_of_the_bonded_atoms_when_clean_eV": -0.83, "largest_move_of_a_slab_atom_Å": 0.16, "wavenumbers_cm-1": "479i 163 207 253 278 321 395 430 475 490 550 599 773 960 1145 1235 1665 3066", "structure_Å": "C1 0.00 0.00 1.24; C2 -0.24 1.93 1.43; C3 -1.35 2.56 1.74; C4 -2.62 2.98 2.20; H5 -2.77 3.58 3.10; C6 -3.66 2.51 1.33; Al(s) -1.65 1.13 -0.11; Ru(s) 1.04 1.22 0.10; Ru(s) -0.67 -1.23 0.06; Al(s) 0.22 3.70 -0.04; Ru(s) -2.43 3.65 0.10; Al(s) -5.08 3.70 0.04; Ru(s) -4.19 1.20 0.06"}}, "run_times": ["a search for a fragment's poses with the learned potential PET-MAD (70 atoms): 331 s on 16 vCPUs (Intel Xeon).", "a search for a step's saddles with the learned potential PET-MAD (70 atoms): 278 s on 16 vCPUs (Intel Xeon).", "rev-vdW-DF2 search for a saddle and its ends in our DFT code, with the learned potential PET-MAD choosing the steps (70 atoms): 439 s on 16 vCPUs (AMD EPYC).", "rev-vdW-DF2 relaxation of a slab in our DFT code (64 atoms): 22 s on 16 vCPUs (AMD EPYC).", "rev-vdW-DF2 single point on a slab in our DFT code, with a search for lower electronic states, 3 runs (64 to 70 atoms): 40 to 566 s each on 16 vCPUs (Intel Xeon).", "r²SCAN+rVV10 single point on a slab in our DFT code, with a search for lower electronic states, 2 runs (64 to 70 atoms): 60 to 165 s each on 16 vCPUs (AMD EPYC, Intel Xeon).", "optB88-vdW single point on a slab in our DFT code, with a search for lower electronic states, 2 runs (64 to 70 atoms): 61 to 131 s each on 16 vCPUs (Intel Xeon).", "RPBE single point on a slab in our DFT code, with a search for lower electronic states, 2 runs (64 to 70 atoms): 20 to 22 s each on 16 vCPUs (Intel Xeon).", "searches for saddles and their ends with a learned potential, and not DFT (70 atoms): 18 s on one shared H100.", "rev-vdW-DF2 force constants of an adsorbate by finite differences in our DFT code (70 atoms): 579 s on 16 vCPUs (Intel Xeon)."]}